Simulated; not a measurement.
{"formula": "AgNpZrS4", "space_group": "Imma", "property": "relaxed structure and formation energy", "method": {"name": "r²SCAN", "program": "dft", "known_error": "On compounds of Pa to Cm in our tests, with or without rVV10, it missed over 50 measured formation enthalpies by 0.07 to 0.08 eV per atom and 147 volumes by 2.2% on average."}, "notes": ["A learned potential took the relaxation's first steps, and DFT finished it. No distortion of lower symmetry was looked for, except any that an order of spins or orbitals brings, so the crystal may be unstable against one.", "The values with spin–orbit coupling rest on a further run, with no atom moved and the spins started along c. All the others leave it out. With Pa to Cm we haven't tested the coupling's effect on the formation energy against measurement, and it can differ much between functionals and between programs.", "The hull is built from a list of measured and predicted phases of these elements, in the same method. Most of those were relaxed by a learned potential and then loosely by DFT, which in a few left the potential's cell as it was.", "In our tests the cohesive energies of 22 transition metals missed by 0.4 eV per atom on average, and a compound carries its elements' errors in proportion.", "In our tests the cohesive energies of Th to Cm missed by up to 1 eV per atom.", "A label such as S1 counts that element's sites, in the structure's order.", "Our list of phases has no other structure of this formula, so none was compared.", "A partly filled 5f shell has several states in r²SCAN, and a calculation can end in one that is up to 0.1 eV per atom above the lowest, with another gap and another ranking of the magnetic orders.", "The moments on neptunium are the spins alone, without the orbital moment, which opposes the spin and is usually as large or larger. The real moments on neptunium, and their order, may be quite different, or they may vanish.", "Neptunium has no stable isotope, so this crystal is radioactive.", "r²SCAN can give a metal moments that are too large, or that the real one lacks, and can choose the wrong order."], "caution": "Some of these results are doubtful; see the notes after them.", "values": {"formation_energy_eV_per_atom": -1.576, "energy_above_hull_meV_per_atom": 21, "cohesive_energy_eV_per_atom": 5.11, "band_gap_eV": 0.0, "states_at_fermi_level_per_eV_per_atom": 0.14, "unenhanced_sommerfeld_coefficient_mJ_per_K2_per_mol_of_atoms": 0.32, "density_g_per_cm3": 5.51, "volume_Å3_per_atom": 24.3, "magnetic_order": "antiferromagnetic", "kind_of_order_is_decided_in_this_method": false, "net_moment_μB_per_formula_unit": 0.0, "formation_energy_with_spin_orbit_eV_per_atom": -1.552, "band_gap_with_spin_orbit_eV": 0.0, "states_at_fermi_level_with_spin_orbit_per_eV_per_atom": 0.17, "dimensions_of_bonding": 3, "is_polar": false, "nearest_neighbours_Å": {"Zr–S": 2.56, "Ag–S": 2.57, "Np–S": 2.76}, "neighbours": {"Ag": "4 S (2 at 2.57 and 2 at 2.59 Å) [AgS₄ tetrahedron, angles 97 to 121°]", "Np": "6 S (4 at 2.76 and 2 at 2.79 Å) [NpS₆ octahedron, angles 82 to 98°]", "Zr": "6 S (2 at 2.56 and 4 at 2.60 Å) [ZrS₆ octahedron, angles 87 to 93°]", "S1": "1 Ag at 2.59 Å, 2 Zr at 2.60 Å and 1 Np at 2.79 Å", "S2": "1 Zr at 2.56 Å, 1 Ag at 2.57 Å and 2 Np at 2.76 Å"}, "shortest_distances_of_other_pairs_Å": {"Zr–Zr": 3.79, "Np–Zr": 3.92}, "lowest_mixture_of_other_formulas": [{"formula": "Np2ZrS5", "space_group": "Pnma", "share_of_atoms": 0.571, "formation_energy_eV_per_atom": -2.075, "structure_is_from": "Alexandria"}, {"formula": "Ag2S", "space_group": "Cmcm", "share_of_atoms": 0.214, "formation_energy_eV_per_atom": -0.125, "structure_is_from": "the Materials Project"}, {"formula": "ZrS2", "space_group": "P-3m1", "share_of_atoms": 0.214, "formation_energy_eV_per_atom": -1.793, "structure_is_from": "the Materials Project"}], "energy_above_that_mixture_meV_per_atom": 21}, "structure": {"cell": {"a": 7.571, "b": 8.088, "c": 11.11}, "sites": [["Ag", "4e", 0, 0.25, 0.634], ["Np", "4a", 0, 0, 0], ["Zr", "4c", 0.25, 0.25, 0.25], ["S", "8h", 0, 0.0287, 0.2505], ["S", "8i", 0.2471, 0.25, 0.0197]], "relaxed_in": "r²SCAN", "before_relaxation": {"source": "a calculated one from the Alexandria database", "space_group": "Imma", "cell": {"a": 7.552, "b": 8.069, "c": 10.972}, "sites": [["Ag", "4e", 0, 0.25, 0.6362], ["Np", "4a", 0, 0, 0], ["Zr", "4c", 0.25, 0.25, 0.25], ["S", "8h", 0, 0.0265, 0.2487], ["S", "8i", 0.2404, 0.25, 0.0144]]}}, "notes_on_the_results": {"notes": ["The states at the Fermi level are averaged over about 0.1 eV. Its bands overlap so little that this average may be what gives it most of them, so they and the Sommerfeld coefficient are only rough.", "Through its 4 S, Ag shares corners with 6 Np and 6 Zr. Through its 6 S, Np shares edges with 2 Np and 4 Zr, and corners with 6 Ag. Through its 6 S, Zr shares edges with 4 Np and 2 Zr, and corners with 6 Ag.", "The formation energy is relative to fcc Ag, α-Np, ω-Zr (lower in r²SCAN than its usual form) and orthorhombic S₈.", "The magnetic order is undecided, since the lowest states are too close to rank with confidence.", "Any gap is under 0.05 eV, as the valence and conduction bands touch or nearly do. r²SCAN puts the filled 5f levels of neptunium too high and the empty ones too low, which can close a gap.", "With spin–orbit coupling it has no gap, as the valence and conduction bands touch. Without it there is none, as they touch.", "Its bands, in r²SCAN, touch or overlap only slightly, and that functional can close a real gap."]}, "run_times": {"relaxation_and_ground_state": ["The learned potential PET-OMat, first guess at the structure, which DFT may not use (14 atoms): 7 s on 4 vCPUs (AMD EPYC).", "r²SCAN single point (14 atoms, 3×3×3 k-mesh, spin-polarised): 2.0 min on 4 vCPUs (Intel Xeon).", "r²SCAN single point, 12 runs (spin-polarised): from 43 s (14 atoms, 144 k-points, light settings) to 5.8 min (56 atoms, 48 k-points, light settings) on 16 vCPUs, summing to 26 min.", "r²SCAN relaxation (14 atoms, 5×5×5 k-mesh, spin-polarised, 8 steps): 2.6 min on 16 vCPUs (Intel Xeon).", "r²SCAN single point with band energies, 2 runs (28 atoms, 144 k-points, spin-polarised): 3.8 min (bands at 47 k-points) and 5.0 min (bands at 90 k-points) on 16 vCPUs (Intel Xeon).", "r²SCAN single point with density of states (28 atoms, 36 k-points, 288-point k-mesh for the density of states, spin-polarised): 47 s on 16 vCPUs (AMD EPYC).", "r²SCAN+SOC single point with density of states (28 atoms, 36 k-points, 288-point k-mesh for the density of states): 40 min on 16 vCPUs (Intel Xeon).", "r²SCAN+SOC single point with band energies (28 atoms, 36 k-points, bands at 15 k-points): 9.4 min on 16 vCPUs (AMD EPYC).", "Together these used 23 vCPU-hours."]}}